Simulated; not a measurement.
{"formula": "Ag2HgSiTeSe3", "space_group": "Cm", "property": "relaxed structure and formation energy", "method": {"name": "r²SCAN+rVV10", "program": "dft", "known_error": "On compounds with a large volume per atom in our tests, it missed measured formation enthalpies by 0.06 eV per atom and volumes by 1.7% on average. Its competing phases and elements may have used any of our builds. Put on one zero, their energies agreed within 0.13 meV per atom in nine of ten, but about one magnetic run in fifty ended in another state."}, "notes": ["A learned potential took the relaxation's first steps, and DFT finished it. No distortion of lower symmetry was looked for, except any that an order of spins or orbitals brings, so the crystal may be unstable against one.", "The values with spin–orbit coupling rest on a further run, with no atom moved. All the others leave it out.", "The hull is built from a list of measured and predicted phases of these elements, in the same method. Most of those were relaxed by a learned potential and then loosely by DFT, which in a few left the potential's cell as it was.", "In our tests the cohesive energies of 22 transition metals missed by 0.4 eV per atom on average, and a compound carries its elements' errors in proportion.", "A label such as Se1 counts that element's sites, in the structure's order.", "Our list of phases has no other structure of this formula, so none was compared.", "r²SCAN+rVV10 puts Cu's and Ag's filled d levels too high, so such a compound's gap is typically 0.6 to 1.1 eV too narrow, and can close."], "caution": "Some of these results are doubtful; see the notes after them.", "values": {"formation_energy_eV_per_atom": -0.239, "energy_above_hull_meV_per_atom": 51, "cohesive_energy_eV_per_atom": 3.05, "band_gap_eV": 0.3, "gap_is_direct": false, "least_direct_gap_eV": 0.36, "density_g_per_cm3": 6.36, "volume_Å3_per_atom": 26.39, "magnetic_order": "none", "formation_energy_with_spin_orbit_eV_per_atom": -0.237, "band_gap_with_spin_orbit_eV": 0.29, "least_direct_gap_with_spin_orbit_eV": 0.32, "dimensions_of_bonding": 3, "is_polar": true, "nearest_neighbours_Å": {"Si–Se": 2.27, "Si–Te": 2.54, "Ag–Se": 2.59, "Hg–Se": 2.73}, "neighbours": {"Ag": "3 Se (1 at 2.59, 1 at 2.60 and 1 at 2.67 Å) and 1 Te at 2.81 Å [AgSe₃Te, with angles of 95 to 127°]", "Hg": "3 Se (2 at 2.73 and 1 at 2.80 Å) and 1 Te at 2.75 Å [HgSe₃Te tetrahedron, angles 96 to 118°]", "Si": "3 Se (1 at 2.27 and 2 at 2.30 Å) and 1 Te at 2.54 Å [SiSe₃Te tetrahedron, angles 104 to 115°]", "Te": "1 Si at 2.54 Å, 1 Hg at 2.75 Å and 2 Ag at 2.81 Å", "Se1": "1 Si at 2.27 Å, 2 Ag at 2.60 Å and 1 Hg at 2.80 Å", "Se2": "1 Si at 2.30 Å, 2 Ag at 2.59 and 2.67 Å and 1 Hg at 2.73 Å"}, "shortest_distances_of_other_pairs_Å": {"Ag–Ag": 3.63, "Ag–Hg": 3.85, "Ag–Si": 3.99}, "lowest_mixture_of_other_formulas": [{"formula": "Ag8SiSe6", "space_group": "Pmn2_1", "share_of_atoms": 0.469, "formation_energy_eV_per_atom": -0.23, "structure_is_from": "Alexandria"}, {"formula": "SiSe2", "space_group": "P2_1/c", "share_of_atoms": 0.281, "formation_energy_eV_per_atom": -0.504, "structure_is_by_analogy": true}, {"formula": "HgTe", "space_group": "F-43m", "share_of_atoms": 0.25, "formation_energy_eV_per_atom": -0.161, "structure_is_from": "the Materials Project"}], "energy_above_that_mixture_meV_per_atom": 51}, "structure": {"cell": {"a": 8.509, "b": 8.251, "c": 7.282, "beta": 124.3}, "sites": [["Ag", "4b", 0, 0.2202, 0], ["Hg", "2a", 0.4348, 0, 0.4897], ["Si", "2a", 0.9454, 0, 0.4789], ["Te", "2a", 0.3035, 0, 0.7594], ["Se", "2a", 0.828, 0, 0.6915], ["Se", "4b", 0.3619, 0.2784, 0.2511]], "relaxed_in": "r²SCAN+rVV10", "before_relaxation": {"source": "a calculated one from the Open Quantum Materials Database", "space_group": "Cm", "cell": {"a": 8.615, "b": 8.501, "c": 7.413, "beta": 124.95}, "sites": [["Ag", "4b", 0, 0.2343, 0], ["Hg", "2a", 0.4958, 0, 0.492], ["Si", "2a", 0.977, 0, 0.4757], ["Te", "2a", 0.3379, 0, 0.7389], ["Se", "2a", 0.8817, 0, 0.7115], ["Se", "4b", 0.372, 0.28, 0.2495]]}}, "notes_on_the_results": {"notes": ["With a gap as narrow as this crystal's, r²SCAN+rVV10 can put the wrong valley lowest, as it does in Ge.", "The crystal's relaxation moved far from the starting structure.", "Through its 1 Te and 3 Se, Ag shares corners with 4 Ag (Ag–Se/Te–Ag 88 to 111°), 4 Hg and 4 Si. Through its 1 Te and 3 Se, Hg shares corners with 8 Ag and 4 Si. Through its 1 Te and 3 Se, Si shares corners with 8 Ag and 4 Hg.", "The formation energy is relative to fcc Ag, solid Hg, diamond Si, trigonal Te and trigonal Se.", "The SiSe₂ in the mixture lies 15 meV per atom below a measured form, which is in space group Ibam (COD 2107125).", "No moments survive from a start with parallel spins.", "The band gap is indirect, from a point near k = (0.85, 0, −0.27) to Γ. The least direct gap lies at Γ. Here k is in the reciprocal axes of the conventional cell.", "Spin–orbit coupling changes the gap by at most a third, and on average narrows the direct gaps by under a third of the least one, so the bands are taken not to be inverted by it."]}, "run_times": {"relaxation_and_ground_state": ["The learned potential PET-MAD, first guess at the structure, which DFT may not use (8 atoms): 11 s on 4 vCPUs (AMD EPYC).", "r²SCAN+rVV10 single point, 5 runs (8 atoms): from 8 s (60 k-points) to 23 s (180 k-points) on 4 vCPUs (AMD EPYC), summing to 61 s.", "r²SCAN+rVV10 single point (8 atoms, 256 k-points): 11 s on 16 vCPUs (AMD EPYC).", "r²SCAN+rVV10 relaxation (8 atoms, 100 k-points, 8 steps): 20 s on 16 vCPUs (AMD EPYC).", "r²SCAN+rVV10 single point with band energies (8 atoms, 120 k-points, bands at 195 k-points): 19 s on 16 vCPUs (AMD EPYC).", "r²SCAN+rVV10 single point with band energies (8 atoms, 120 k-points, bands at 15 k-points): 12 s on 4 vCPUs (AMD EPYC).", "r²SCAN+rVV10+SOC single point with band energies, 2 runs (8 atoms, 60 k-points): 15 s (bands at 10 k-points) and 21 s (with a search for the band edges over many further k-points) on 16 vCPUs (AMD EPYC).", "Together these used 29 vCPU-minutes."]}}